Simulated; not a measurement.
{"formula": "Pt3Cu4", "space_group": "R-3", "property": "electric field gradients and quadrupole couplings", "method": {"name": "r²SCAN", "program": "dft", "known_error": "These runs use's own PAW data, which differ from the ground state's."}, "notes": ["The gradients are for atoms at rest. Vzz is the tensor's principal value of largest size. A coupling is the size of eQVzz/h, for the isotope's tabulated quadrupole moment Q (Stone, IAEA, INDC(NDS)-0833, 2021). A site's number counts its element's sites in the structure's order.", "Spin–orbit coupling is left out, which can move the gradients at and beside Pt. In our tests it moved some heavy elements' by next to nothing, and Bi's in Bi₂Se₃ by over half.", "We haven't compared a gradient at Pt with measurement, so the known error doesn't cover it."], "caution": "Some of these results are doubtful; see the notes after them.", "structure": {"cell": {"a": 11.113, "c": 5.158}, "sites": [["Pt", "18f", 0.0475, 0.2392, 0.1585], ["Cu", "3a", 0, 0, 0], ["Cu", "3b", 0, 0, 0.5], ["Cu", "18f", 0.0452, 0.2304, 0.6576]], "relaxed_in": "r²SCAN", "starting_structure": "a calculated one from the Alexandria database"}, "values": {"sites": {"Pt": {"Vzz_1e21_V_per_m2": 1.26, "asymmetry": 0.92, "Vzz_axis": "at 12° to its shortest bond (to Cu)"}, "Cu1": {"Vzz_1e21_V_per_m2": 1.43, "asymmetry": 0.0, "isotope": "63Cu", "quadrupole_coupling_size_MHz": 7.62, "highest_NQR_line_MHz": 3.81}, "Cu2": {"Vzz_1e21_V_per_m2": 0.49, "asymmetry": 0.0, "isotope": "63Cu", "quadrupole_coupling_size_MHz": 2.6, "highest_NQR_line_MHz": 1.3}, "Cu3": {"Vzz_1e21_V_per_m2": 0.85, "asymmetry": 0.41, "isotope": "63Cu", "quadrupole_coupling_size_MHz": 4.51, "highest_NQR_line_MHz": 2.32}}}, "ground_state": {"method": "r²SCAN", "program": "dft", "energy_above_hull_meV_per_atom": 40, "magnetic_order": "none"}, "notes_on_the_results": {"notes": ["At Pt, a coarser mesh of k-points changes the gradient by 16%.", "By Löwdin's projections in the DFT code, Pt's d orbitals hold 9.23 electrons, and dxy + dx²−y² − (dxz + dyz)/2 − dz² is −0.01, with z along the axis of Vzz. These counts move charge from anions to cations, so they compare only between sites with like neighbours, and to about 0.03 electron. A positive imbalance makes Vzz more positive, but uneven p orbitals, which aren't counted, often outweigh it.", "The gradient at Pt is what is left of large parts that cancel.", "At Cu1, Cu2 and Cu3, a coarser mesh of k-points may change the gradient by up to a quarter, or by 0.04 × 10²¹ V/m² where it is small.", "Where the asymmetry is near 1, Vzz's sign and axis say little."]}, "run_times": {"this_property": ["r²SCAN single point with electric field gradients (14 atoms, 1,080 k-points): 47 s on 16 vCPUs (Intel Xeon).", "r²SCAN single point with electric field gradients on a coarser k-mesh as a check (14 atoms, 490 k-points): 88 s on 4 vCPUs (Intel Xeon).", "r²SCAN single point (14 atoms, 490 k-points): 19 s on 16 vCPUs (Intel Xeon).", "Together these used 23 vCPU-minutes."]}}